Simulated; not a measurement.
{"formula": "BaHfS3", "space_group": "Pnma", "property": "vacancy", "of": {"defect": "Ba vacancy", "charge": 0}, "method": {"name": "r²SCAN supercell, relaxed in a fixed cell", "program": "dft", "known_error": "In 25 pure metals the vacancy's energy was 0.3 eV from the measured one on average and up to 1.1 eV off, and five vacancies other than O's in compounds with a gap were 0.2 to 1.1 eV too low; no alloy or metallic compound was checked, and of magnetic compounds only two oxides, whose O vacancies were 0.3 and 0.9 eV too high."}, "notes": ["It is in a supercell of 60 atoms that repeats every 10.0 Å.", "In the compound the chemical potential of Ba is at most its element's, and wherever it is lower, the vacancy costs less by as much.", "Only the neutral defect was calculated, though in a crystal with a gap a charged one may cost less.", "The values leave out spin–orbit coupling.", "The remaining notes are on the crystal's structure and ground state.", "The gap in r²SCAN is typically 20 to 30% too narrow, by our tests.", "With spin–orbit coupling a gap in r²SCAN is usually too narrow, so it needn't be nearer the real one than the gap without."], "caution": "Some of these results are doubtful; see the notes after them.", "values": {"formation_energy_with_its_atom_put_in_its_element_eV": 7.89, "element_as": "bcc Ba (space group Im-3m)", "change_of_net_moment_muB": 0.0}, "structure": {"cell": {"a": 7.059, "b": 9.96, "c": 7.012}, "sites": [["Ba", "4c", 0.0412, 0.25, 0.4917], ["Hf", "4a", 0, 0, 0], ["S", "4c", 0.4961, 0.25, 0.5591], ["S", "8d", 0.2144, 0.5308, 0.7147]], "relaxed_in": "r²SCAN", "starting_structure": "a calculated one from the Materials Project"}, "ground_state": {"method": "r²SCAN", "program": "dft", "energy_above_hull_meV_per_atom": 0, "magnetic_order": "none"}, "notes_on_the_results": {"notes": ["With no atom moved, it would take 8.45 eV in a run without spin, and perhaps far less with spin.", "Relaxing moves the nearest atoms: 8 S by between 0.90 Å inwards and 0.16 Å outwards. That counts only the distance from the site, and the whole move is up to 1.40 Å. The distances that shorten by 0.4 Å or more, to under 3.6 Å, are 1 S–S from 3.56 to 2.10 Å and 1 S–S from 4.31 to 3.49 Å.", "The crystal's gap in r²SCAN is 1.57 eV, and the vacancy leaves no level deep in it, and no free electrons or holes.", "A learned potential (PET-OMat) gave DFT its first guess, and found no other low minimum by pushing the atoms around this vacancy. Four further starting structures for DFT had a new bond between two of the vacancy's anions. One of those gave the lowest form. Also relaxed: the same site from a starting structure with bonded anions, 0.06 eV higher (its largest move is S's 1.54 Å and its shortest new contact is S–S at 2.09 Å); the same site from a starting structure with bonded anions, 0.15 eV higher (its largest move is S's 1.49 Å and its shortest new contact is S–S at 2.10 Å); the same site from its first guess, 0.24 eV higher (its largest move is S's 0.25 Å); the same site from a starting structure with bonded anions, 0.27 eV higher.", "The remaining notes are on the crystal's structure and ground state.", "Learned potentials relaxed some other structures of this formula and put them higher, and DFT didn't calculate them, so one may still be lower."]}, "run_times": {"this_property": ["The learned potential PET-OMat, relaxations of a supercell with a vacancy (59 atoms, 1 defect position): 28 s on 16 vCPUs (AMD EPYC).", "r²SCAN relaxation in a fixed cell, 6 runs (4 k-points): from 22 s (59 atoms, 5 steps) to 58 s (59 atoms, 13 steps) on 16 vCPUs (AMD EPYC), summing to 4.3 min.", "r²SCAN single point, 12 runs (59 atoms): from 18 s (4 k-points, spin-polarised) to 38 s (12 k-points) on 16 vCPUs (AMD EPYC), summing to 6.2 min.", "r²SCAN single point, 3 runs: from 9 s (20 atoms, 12 k-points) to 50 s (59 atoms, 4 k-points) on 4 vCPUs (AMD EPYC), summing to 73 s.", "Together these used 3.0 vCPU-hours.", "Its runs, timed or not, include those on the perfect crystal, but not any shared ones behind its element's energy."]}}